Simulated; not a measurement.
{"step": "Ir(C2H4)(acac)* → Ir(acac)* + C2H4*", "abbreviations": {"acac": "acetylacetonate, C5H7O2"}, "face": "Ir(211)", "about": "Part of a network of reactions for the thermal atomic layer deposition of Ir on itself. The slab was cut from the crystal at rev-vdW-DF2's lattice (a = 3.859 Å), and is 8.5 Å thick, with its lowest 50% of atoms held. It has (111) terraces three atoms wide, between (100) steps. In rev-vdW-DF2's tests of this slab with Cl, CO and an adatom, a finer k-mesh than the energies' moved an energy of adsorption by up to 0.008 eV (0.4%), a wider cell (where the site was the same) by 0.009 eV (0.5%), and more held layers by 0.02 eV (1.2%), where the percentages are of those energies' mean size.", "method": "Plane-wave PAW DFT in our DFT code. rev-vdW-DF2 made the structures and vibrations, from starts that learned potentials proposed, and r²SCAN+rVV10, optB88-vdW and RPBE are single points on those structures. optB88-vdW is close kin to rev-vdW-DF2, so their agreement shows little, and RPBE has no dispersion, so it binds large fragments too weakly. A star marks what is adsorbed. Each fragment is alone in its cell on a clean face, where a film that grows is crowded and rough. Energies are electronic, with no zero-point energy unless they say so. The slab is Ir120, with its lowest 60 atoms held, in a cell of 1.82 nm² by 25 Å, with a dipole correction. Its k-mesh is 2×2 shifted for structures and 2×2 shifted for energies, which are extrapolated from a Gaussian smearing of 0.2 eV. Each energy had a search for lower electronic states. rev-vdW-DF2's also tested for a magnet, and the other methods have spin only where it found one. Wavenumbers are with the slab held still, so by the reduced mass the stretch of a bond to one of its atoms is too low, by up to about half where that atom is much the lighter. Reactants and products are each at their lowest found, and apart, from runs that aren't among those timed here. Atoms count as bonded within 1.22 times the sum of their covalent radii plus 0.1 Å, and hollows of different stacking aren't told apart.", "search": "The learned potential PET-MAD began 64 scans, and refined the lowest, which it also tried at 24 other places. Another learned potential climbed from 32 copies of the lowest tops. DFT tried 2 of the lowest paths, and a lower one may exist. Moves between sites and conformers are taken to be faster than the step. One calculator jumped between all these structures, which is the likely cause of any warning on its trajectory's energy.", "known_errors": ["Against 15 barriers of small molecules on Ru, Rh, Ir and NiAl, derived from measurements (three are those of functionals that match molecular beams, one of them RPBE), the mean absolute error was 0.41 eV (46% of the mean size) in rev-vdW-DF2, 0.50 (55%) in r²SCAN+rVV10, 0.35 (39%) in optB88-vdW and 0.16 (18%) in RPBE. On average rev-vdW-DF2 put the 7 from the gas 0.56 eV (77%) too low, the 5 splittings on the surface 0.29 eV (31%) too low and the 3 recombinations 0.28 eV (22%) too high. In rev-vdW-DF2, 29 differences between them of over 0.2 eV (0.87 on average) were 58% off, and 86% had the right sign. So rev-vdW-DF2 missed our pass mark (0.2 eV and 25%, with differences under 50% off and 85% right in sign). RPBE met it. Trends between faces are barely tested. No measured case had a halogen, a precursor or a large ligand, or was on Mo or a silicide.", "In all 26 whole reactions that were checked against tabulated enthalpies (of metal halides, carbonyls and RuO₄), all four methods put the way from the gaseous precursor to the film too far uphill, by a mean 1.6 to 1.9 eV a molecule (47% to 57% of the mean size). Their spread doesn't show this error, and how it's shared among the steps is unknown.", "A random 162 steps were searched again on PET-MAD alone, about three times as hard and from another seed. In rev-vdW-DF2 its top was over 0.1 eV lower (about 14% of a typical barrier) in 24, and that much higher in 11. Only 10 of the lower ones were converged saddles that lead to the products, and those were at most 0.5 eV lower.", "As a test of the program alone, VASP made r²SCAN+rVV10 single points on the same structures for 1099 steps of smaller fragments without spin. Its barriers differed from our DFT code's by a mean 0.004 eV (0.6% of their mean size), and by at most 0.03."], "outcome": "The top is a saddle that was converged on DFT's forces, with a negative curvature along its mode. DFT relaxations from its two sides gave the structures before and after it. Those could stop at 0.05 eV/Å, so either may be a shelf and no true minimum. It's the highest point of a path of several stages, not all of which DFT followed. This stage only stretches the bond past its limit, and the step then ends over a later saddle, 0.03 eV lower in rev-vdW-DF2.", "top_above_the_reactants_eV": {"rev-vdW-DF2": 0.28, "r²SCAN+rVV10": 0.25, "optB88-vdW": 0.36, "RPBE": 0.37, "range": "0.12 eV, 38% of their mean size (0.11 eV without RPBE)"}, "reaction_energy_eV": {"rev-vdW-DF2": -0.4, "r²SCAN+rVV10": -0.42, "optB88-vdW": -0.34, "RPBE": -0.5, "range": "0.16 eV, 39% of their mean size (0.08 eV without RPBE)", "signs": "agree"}, "rates": {"about": "By transition-state theory, at kT/h over the highest in free energy of the top and the two sides, with no tunnelling, diffusion or count of equivalent paths. Where two fragments meet, a constant is per site, and is to be multiplied by both coverages. The adsorbate's atoms vibrate harmonically on a rigid slab, with imaginary modes and those under 50 cm⁻¹ raised to that, which understates the entropy of what is loosely bound.", "°C": [200, 300, 400], "forward": {"rev-vdW-DF2_zero_point_change_to_the_top_eV": -0.05, "rev-vdW-DF2_prefactor_over_the_top_at_300_°C_per_s": "2.2e+12", "log10_rate_constant_per_s": {"rev-vdW-DF2": [9.9, 10.4, 10.7], "r²SCAN+rVV10": [10.3, 10.6, 10.9], "optB88-vdW": [9.1, 9.7, 10.1], "RPBE": [8.9, 9.6, 10.0], "range": [1.4, 1.0, 0.9], "range_without_RPBE": [1.2, 0.9, 0.8]}}, "backward": {"rev-vdW-DF2_zero_point_change_to_the_top_eV": -0.07, "rev-vdW-DF2_prefactor_over_the_top_at_300_°C_per_s": "6.3e+12", "log10_rate_constant_per_s": {"rev-vdW-DF2": [6.3, 7.5, 8.3], "r²SCAN+rVV10": [6.4, 7.6, 8.4], "optB88-vdW": [6.1, 7.3, 8.1], "RPBE": [4.2, 5.7, 6.8], "range": [2.2, 1.9, 1.6], "range_without_RPBE": [0.3, 0.3, 0.3]}}}, "in_rev-vdW-DF2": {"apart": {"Ir(C2H4)(acac)*": "Ir to 5 Ir; C to 1 Ir (×3); O to 1 Ir", "Ir(acac)*": "Ir to 5 Ir; C to 1 Ir (×2); O to 1 Ir", "C2H4*": "C to 1 Ir (×2)"}, "along_the_path": {"before": {"eV_against_the_top_on_the_structures_mesh": -0.27, "parting_Ir1–C5_Å": 2.11, "bonded": "Ir to 5 Ir; C to 1 Ir (×3); H to 1 Ir; O to 1 Ir"}, "top": {"eV_against_the_top_on_the_structures_mesh": 0.0, "parting_Ir1–C5_Å": 2.34, "bonded": "Ir to 5 Ir; C to 2 Ir; H to 1 Ir; C to 1 Ir (×3); O to 1 Ir"}, "after": {"eV_against_the_top_on_the_structures_mesh": -0.11, "parting_Ir1–C5_Å": 2.8, "bonded": "Ir to 5 Ir; C to 2 Ir; H to 1 Ir; C to 1 Ir (×3); O to 1 Ir"}}, "at_the_top": {"bonds_to_the_slab_Å": {"Ir1–Ir(s)": [2.57, 2.64, 2.65, 2.71, 2.72], "C2–Ir(s)": [2.12, 2.38], "H4–Ir(s)": [1.93], "C5–Ir(s)": [2.4], "C12–Ir(s)": [2.27], "O13–Ir(s)": [2.0], "C14–Ir(s)": [2.21]}, "own_bonds_Å": {"C2–H4": 1.17, "Ir1–C5": 2.34, "C2–C5": 1.48, "C8–C12": 1.51, "C12–O13": 1.35, "C12–C14": 1.46, "C14–C16": 1.46, "C16–C17": 1.5, "Ir1–O21": 2.15, "C16–O21": 1.27}, "bader_charge_e": -0.44, "bader_charges_e": {"Ir1": 0.24, "C2": -0.2, "C5": -0.15, "C8": 0.03, "C12": 0.55, "O13": -0.97, "C14": -0.11, "C16": 0.81, "C17": -0.01, "O21": -1.09}, "work_function_eV": {"clean": 5.53, "with_it": 4.73}, "d_band_centre_of_the_bonded_atoms_when_clean_eV": -2.04, "largest_move_of_a_slab_atom_Å": 0.13, "wavenumbers_cm-1": "152i 68 80 89 93 105 108 117 124 144 163 173 201 214 242 315 318 320 374 393 434 481 537 585 614 615 728 812 855 876 884 909 961 985 994 1003 1037 1129 1130 1149 1173 1250 1329 1333 1349 1365 1370 1403 1411 1418 1425 1441 2248 2923 2926 2946 2981 2997 3033 3035 3039 3044 3058", "structure_Å": "Ir1 0.00 0.00 0.81; C2 -1.61 -2.88 1.84; H3 -2.54 -2.97 2.41; H4 -1.06 -3.91 1.87; C5 -0.71 -1.76 2.18; H6 0.36 -2.03 2.23; H7 -1.06 -1.15 3.01; C8 5.88 1.87 2.61; H9 5.94 2.97 2.57; H10 6.70 1.45 2.02; H11 6.00 1.54 3.66; C12 4.56 1.36 2.09; O13 4.48 0.01 2.02; C14 3.38 2.20 2.24; H15 3.60 3.18 2.66; C16 1.96 1.87 2.32; C17 1.01 2.99 2.63; H18 0.10 2.90 2.01; H19 0.69 2.89 3.68; H20 1.45 3.98 2.49; O21 1.48 0.69 2.20; Ir(s) -0.22 1.47 -1.37; Ir(s) 0.32 -1.27 -1.41; Ir(s) 2.17 0.51 -0.73; Ir(s) -2.43 0.95 0.04; Ir(s) -1.90 -1.71 0.10; Ir(s) -1.39 -4.43 0.04; Ir(s) 3.99 2.32 0.11; Ir(s) 4.58 -0.39 0.06"}}, "notes": ["Whatever has over nine atoms other than H is in a wider cell than the rest. Each energy is taken against its own cell's clean slab."], "run_times": ["a search for a fragment's poses with the learned potential PET-MAD (141 atoms): 2,529 s on 16 vCPUs (Intel Xeon).", "a search for a step's saddles with the learned potential PET-MAD (141 atoms): 6,754 s on 16 vCPUs (Intel Xeon).", "rev-vdW-DF2 search for a saddle and its ends in our DFT code, with the learned potential PET-MAD choosing the steps, 3 runs (141 atoms): 1,848 to 2,934 s each on 16 vCPUs (AMD EPYC).", "rev-vdW-DF2 relaxation of a slab in our DFT code (120 atoms): 117 s on 16 vCPUs (AMD EPYC).", "rev-vdW-DF2 single point on a slab in our DFT code, with a search for lower electronic states, 3 runs (120 to 141 atoms): 74 to 692 s each on 16 vCPUs (AMD EPYC).", "r²SCAN+rVV10 single point on a slab in our DFT code, with a search for lower electronic states, 2 runs (120 to 141 atoms): 294 to 368 s each on 16 vCPUs (AMD EPYC).", "optB88-vdW single point on a slab in our DFT code, with a search for lower electronic states, 2 runs (120 to 141 atoms): 103 to 106 s each on 16 vCPUs (AMD EPYC).", "RPBE single point on a slab in our DFT code, with a search for lower electronic states, 2 runs (120 to 141 atoms): 81 to 165 s each on 16 vCPUs (AMD EPYC, Intel Xeon).", "searches for saddles and their ends with a learned potential, and not DFT (141 atoms): 32 s on one shared H100.", "rev-vdW-DF2 force constants of an adsorbate by finite differences in our DFT code, 4 runs (141 atoms): 1,285 to 3,554 s each on 16 vCPUs (AMD EPYC, Intel Xeon)."]}